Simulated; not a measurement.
{"formula": "CdS", "space_group": "P6_3mc", "property": "the optical frequencies, with the atoms that move in each", "method": {"name": "lattice dynamics at Γ, starting from the crystal as relaxed in optB86b-vdW", "program": "VASP 6.6.1", "run_in": "optB86b-vdW", "as_run": ["VASP calculated the vibrations at Γ from displacements in optB86b-vdW, for the relaxed crystal."], "in_general": "The harmonic frequencies at the zone centre of the primitive cell are calculated in the ground state's own method and magnetic order, for a metal or an insulator. They leave out the longitudinal shift, anharmonicity and the rest of the zone, so they can't show that a crystal is stable. Against 15 or more crystals' measurements, r²SCAN's and HSE06's highest frequency was typically 2 or 3% off, more if soft. Our DFT code gives the force constants, or VASP the forces on displaced atoms, from which our own scripts take them. The scripts impose the crystal's symmetry and the acoustic sum rule, and find the modes."}, "notes": ["VASP calculated the vibrations at Γ from displacements in optB86b-vdW, for the relaxed crystal."], "values": {"lowest_optical_vibration_at_Γ_in_cm⁻¹": 38, "highest_vibration_at_Γ_without_the_longitudinal_shift_in_cm⁻¹": 290}, "structure": {"cell": {"a": 4.156, "c": 6.769}, "sites": [["Cd", "2b", "1/3", "2/3", 0], ["S", "2b", "1/3", "2/3", 0.3761]], "relaxed_in": "optB86b-vdW", "starting_structure": "a measured one from the Crystallography Open Database"}, "notes_on_the_results": {"notes": ["Optical vibrations at Γ in cm⁻¹, each with the element that has the largest share of its kinetic energy: 38 (×2, 83% Cd), 131 (97% Cd), 224 (78% S), 230 (×2, 78% S), 243 (×2, 83% S), 290 (97% S). In a polar crystal these are the transverse frequencies.", "Each element's frequency in cm⁻¹, if one of its atoms moved in every primitive cell, all in step, with the other atoms held, as a root mean square over sites and directions: Cd 113 and S 225. The root mean square of all the frequencies at Γ, with the three acoustic ones as zero, is 178 cm⁻¹."]}, "run_times": {"this_calculation": ["VASP, optB86b-vdW forces in one displaced cell for Γ phonons, 8 runs (4 atoms): from 68 s (320 k-points) to 2.8 min (1,152 k-points) on 16 vCPUs, summing to 15 min."]}}